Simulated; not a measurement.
{"formula": "Cs3PaSe8", "space_group": "I-42m", "property": "Bader charges", "method": {"name": "r²SCAN+rVV10, with Bader's analysis of the density", "program": "our DFT code", "known_error": "In our tests on over 100 crystals, our DFT code's and VASP's mean charges of an element differed by 0.01 e in the median, and by about 0.3 e at most, in perchlorates, where our DFT code's match a calculation with all the electrons."}, "notes": ["A Bader charge is not an oxidation state: in a salt it's usually smaller, and in an alloy it also counts how the atoms share the space.", "Our own script averages the atoms' charges, and gives any maximum of the density on a bond between two like atoms of a non-metal or metalloid to those atoms.", "The values leave out spin–orbit coupling.", "The remaining notes are on the crystal's structure and ground state.", "Few compounds of Pa have been made, so a missing competing phase is likelier than usual.", "The gap in r²SCAN+rVV10 is typically 20 to 30% too narrow, by our tests.", "With spin–orbit coupling a gap in r²SCAN+rVV10 is usually too narrow, so it needn't be nearer the real one than the gap without."], "values": {"mean_charges_e": {"Cs": 0.81, "Pa": 2.12, "Se": -0.57}, "mean_basin_volumes_Å3": {"Cs": 38.8, "Pa": 19.4, "Se": 36.3}}, "structure": {"cell": {"a": 9.179, "c": 10.12}, "sites": [["Cs", "2a", 0, 0, 0], ["Cs", "4d", 0, 0.5, 0.25], ["Pa", "2b", 0, 0, 0.5], ["Se", "8i", 0.1391, 0.1391, 0.2864], ["Se", "8i", 0.2211, 0.2211, 0.4958]], "relaxed_in": "r²SCAN+rVV10", "starting_structure": "a calculated one from the Alexandria database"}, "ground_state": {"method": "r²SCAN+rVV10", "program": "our DFT code", "energy_above_hull_meV_per_atom": 0, "magnetic_order": "none"}, "run_times": {"this_property": ["Our DFT code, r²SCAN+rVV10 single point with Bader charges (12 atoms, 5×5×5 k-mesh): 36 s on 4 vCPUs (AMD EPYC)."]}}